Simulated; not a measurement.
{"material": "amorphous Ti₇₅Ge₁₅Pb₁₀ oxide", "family": "optical oxide films and glasses", "design": {"base": "Ti", "second": "Ge", "second_percent": 15, "third": "Pb", "third_percent": 10, "fourth": null, "fourth_percent": 0}, "nominal_atomic_percent": {"Ge": 5.17, "O": 65.52, "Pb": 3.45, "Ti": 25.86}, "method": "One cell of this glass, which learned potentials quenched from the melt and DFT then relaxed. One cell's values scatter about the glass's. Springs kept the hot anions from pairing. So fast a quench leaves more disorder than a real glass has, and the composition may really crystallise or unmix. VASP then calculated the cells in r²SCAN+rVV10 at one k-point, without spin. A cell counts as relaxed if no force is over 0.15 eV/Å. A learned potential proposes how the ions follow a strain or a field, and directions in which it slides are pinned. That can leave one cell's modulus a fifth too high. The moduli are Voigt's averages, an upper bound. Neighbours are counted within 1.32 times the cation's usual distance to its three nearest anions, and their means are over the cations. The mean bond length averages each kind of bond's median. The formation energy is from the elements' crystals and molecules, whose runs had their own cutoff and k-meshes, with no correction. The electrons' responses are plain r²SCAN's. The spectrum is of independent electrons on a finer mesh, with the empty bands raised by HSE06's shift. Tauc's line is fitted where α is 30,000 to 200,000 per cm, and no gap is given where it ends well below the cells' lowest transitions. The index is at 633 nm, from ε∞ in a finite field, with that spectrum's dispersion.", "check_against_measurements": {"summary": "Against measurements on dense films and bulk glasses of oxides and oxynitrides, this method's mean error, and its root-mean-square error in a change, were: density 1% low and 5% (45 cases); Young's modulus 18% low and 21% (29 cases); index 1% high and 3% (34 cases); dielectric constant κ 3% low and 37% (76 cases); Tauc gap 13% low and 23% (31 cases, and 1 with no value). Over amorphous materials of all sorts, they were 1% high and 2% for 50 bond lengths, and 1% high and 13% for 53 coordination numbers. No formation energy or thermal conductivity was compared.", "properties": {"density": {"bar": "met", "least_change_taken_as_resolved": "12%"}, "Young's modulus": {"bar": "missed, with an error in a change of 21% (23% among films), against a bar of 11% and 64% for predicting no change", "least_change_taken_as_resolved": "26%"}, "refractive index": {"bar": "missed, with an error in a change of 4.1% among films, against a bar of 3.5% and 19% for predicting no change", "least_change_taken_as_resolved": "7%"}, "dielectric constant κ": {"bar": "missed, with an error in a change of 37% (45% among films), against a bar of 15% and 90% for predicting no change", "least_change_taken_as_resolved": "57%"}, "Tauc gap": {"bar": "missed, with an error in a change of 23%, against a bar of 9% and 39% for predicting no change", "least_change_taken_as_resolved": "26%"}, "mean bond length": {"bar": "missed, with an error in a change of 2.7% among films, against a bar of 2% and 22% for predicting no change", "least_change_taken_as_resolved": "4%"}, "mean coordination number": {"bar": "missed, with an error in a change of 13% (15% among films), against a bar of 10% and 69% for predicting no change", "least_change_taken_as_resolved": "17%"}}}, "atoms_in_the_cell": {"Ge": 6, "O": 67, "Pb": 3, "Ti": 26}, "density_g_per_cm3": 4.554, "youngs_modulus_gpa": 106.424, "mean_coordination": 5.571, "mean_bond_length_angstrom": 2.0, "formation_energy_ev_per_atom": -2.903, "static_dielectric_constant": 23.161, "refractive_index": 2.304, "tauc_gap_ev": 3.961, "bulk_modulus_gpa": 86.728, "shear_modulus_gpa": 41.075, "electronic_dielectric_constant": 5.006, "hse06_gap_between_levels_at_gamma_ev": 4.009, "failures": [], "structure_from_the_learned_potential": {"cubic_cell_side_angstrom": 10.733, "positions_angstrom": {"Ge": [[0.113, 5.25, 5.441], [8.707, 6.456, 0.267], [4.37, 8.167, 9.271], [6.959, 4.477, 1.726], [2.535, 9.06, 5.374], [4.693, 6.702, 1.463]], "O": [[7.266, 9.909, 8.849], [3.614, 2.154, 2.956], [5.883, 7.778, 2.126], [1.405, 2.113, 0.22], [2.959, 8.163, 8.246], [3.365, 3.452, 9.31], [1.316, 1.268, 2.777], [8.607, 3.779, 2.094], [5.306, 5.132, 1.053], [2.359, 10.234, 6.768], [10.056, 6.472, 6.496], [7.018, 0.688, 3.757], [8.242, 6.248, 8.273], [1.041, 2.3, 8.152], [6.039, 4.067, 6.728], [6.842, 5.501, 3.177], [3.969, 10.109, 4.834], [1.176, 8.143, 6.411], [9.001, 3.752, 8.716], [0.5, 4.134, 1.612], [5.269, 10.61, 6.951], [6.387, 8.87, 4.656], [6.536, 6.402, 5.369], [10.087, 5.898, 10.094], [5.802, 3.976, 9.201], [3.266, 6.521, 2.472], [3.724, 1.083, 8.3], [9.881, 4.2, 4.424], [3.914, 7.249, 10.698], [6.099, 2.896, 1.612], [8.908, 7.299, 4.469], [9.38, 6.463, 1.928], [1.88, 5.259, 5.847], [4.906, 1.653, 4.987], [5.02, 1.587, 10.377], [2.158, 1.516, 5.143], [7.714, 0.345, 6.029], [3.559, 2.952, 6.598], [8.319, 2.843, 6.459], [10.267, 9.634, 7.527], [9.569, 1.289, 3.536], [8.292, 8.784, 2.541], [6.959, 3.095, 4.217], [2.038, 4.006, 3.655], [7.585, 5.157, 0.209], [4.336, 4.676, 4.5], [4.847, 9.713, 9.882], [9.403, 1.138, 8.53], [3.255, 3.749, 1.017], [10.266, 1.35, 5.854], [10.595, 4.191, 6.914], [6.806, 1.672, 8.382], [0.823, 8.401, 9.818], [8.008, 7.925, 10.391], [2.59, 10.163, 1.396], [3.172, 7.392, 5.164], [8.236, 8.584, 6.932], [0.463, 8.41, 1.761], [1.731, 9.812, 3.966], [10.168, 9.467, 4.58], [4.963, 0.188, 2.516], [1.144, 5.986, 8.387], [1.65, 10.68, 9.424], [3.862, 5.741, 7.634], [0.676, 6.273, 3.893], [10.206, 10.645, 0.602], [5.728, 7.479, 8.444]], "Pb": [[1.488, 6.315, 0.074], [9.764, 2.023, 0.169], [6.731, 9.771, 1.212]], "Ti": [[7.286, 3.337, 7.994], [0.365, 0.613, 4.292], [9.879, 8.33, 6.058], [1.259, 9.352, 8.279], [7.126, 7.358, 3.92], [9.953, 4.782, 2.68], [4.399, 4.075, 7.832], [8.474, 10.549, 7.663], [9.858, 8.224, 3.024], [6.116, 4.702, 4.918], [2.303, 6.56, 7.179], [0.929, 9.718, 0.502], [4.767, 3.343, 10.701], [3.636, 0.886, 6.419], [9.875, 5.42, 8.253], [5.979, 10.487, 5.166], [2.587, 5.94, 4.043], [3.196, 2.993, 4.677], [5.42, 0.462, 8.878], [2.213, 1.849, 9.322], [10.068, 2.432, 7.318], [8.297, 1.788, 4.8], [3.04, 0.166, 2.928], [1.957, 2.958, 1.894], [5.609, 1.818, 3.16], [7.46, 7.879, 8.529]]}}, "structure_relaxed_by_dft": {"cubic_cell_side_angstrom": 10.715, "positions_angstrom": {"Ge": [[0.114, 5.228, 5.424], [8.692, 6.467, 0.257], [4.359, 8.149, 9.245], [6.948, 4.476, 1.717], [2.51, 9.041, 5.373], [4.693, 6.693, 1.454]], "O": [[7.228, 9.897, 8.819], [3.631, 2.152, 2.937], [5.912, 7.761, 2.09], [1.332, 2.126, 0.213], [2.947, 8.158, 8.214], [3.375, 3.409, 9.292], [1.322, 1.271, 2.766], [8.6, 3.785, 2.056], [5.262, 5.089, 1.097], [2.328, 10.224, 6.766], [10.0, 6.445, 6.469], [7.016, 0.709, 3.746], [8.241, 6.229, 8.267], [1.066, 2.284, 8.131], [6.043, 4.084, 6.724], [6.844, 5.497, 3.179], [3.952, 10.089, 4.836], [1.147, 8.121, 6.388], [9.013, 3.722, 8.722], [0.503, 4.155, 1.623], [5.258, 10.596, 6.934], [6.397, 8.876, 4.597], [6.54, 6.437, 5.357], [10.069, 5.86, 10.086], [5.793, 3.971, 9.199], [3.269, 6.534, 2.481], [3.717, 1.061, 8.306], [9.847, 4.175, 4.409], [3.91, 7.205, 10.661], [6.109, 2.875, 1.597], [8.919, 7.291, 4.42], [9.356, 6.473, 1.923], [1.887, 5.236, 5.845], [4.899, 1.649, 4.986], [5.051, 1.573, 10.369], [2.17, 1.503, 5.111], [7.69, 0.373, 6.01], [3.566, 2.928, 6.596], [8.32, 2.845, 6.449], [10.229, 9.589, 7.535], [9.559, 1.33, 3.531], [8.288, 8.804, 2.515], [6.915, 3.103, 4.208], [2.071, 3.99, 3.642], [7.521, 5.207, 0.199], [4.322, 4.705, 4.527], [4.823, 9.693, 9.879], [9.381, 1.123, 8.519], [3.228, 3.716, 0.997], [10.295, 1.315, 5.868], [10.581, 4.17, 6.903], [6.787, 1.684, 8.343], [0.812, 8.375, 9.815], [8.031, 7.951, 10.337], [2.6, 10.153, 1.395], [3.164, 7.372, 5.186], [8.2, 8.572, 6.895], [0.503, 8.338, 1.746], [1.714, 9.79, 3.948], [10.125, 9.473, 4.583], [4.977, 0.172, 2.553], [1.123, 5.98, 8.356], [1.636, 10.655, 9.441], [3.85, 5.722, 7.663], [0.686, 6.237, 3.884], [10.177, 10.592, 0.662], [5.719, 7.468, 8.409]], "Pb": [[1.476, 6.309, 0.146], [9.673, 1.995, 0.21], [6.736, 9.791, 1.163]], "Ti": [[7.292, 3.349, 7.984], [0.36, 0.621, 4.286], [9.86, 8.308, 6.041], [1.238, 9.329, 8.283], [7.132, 7.367, 3.868], [9.931, 4.798, 2.678], [4.405, 4.059, 7.826], [8.441, 10.532, 7.638], [9.854, 8.252, 3.005], [6.111, 4.747, 4.923], [2.306, 6.543, 7.166], [0.932, 9.692, 0.514], [4.763, 3.33, 10.687], [3.632, 0.865, 6.432], [9.88, 5.402, 8.242], [5.957, 10.485, 5.119], [2.605, 5.915, 4.046], [3.21, 2.969, 4.686], [5.421, 0.457, 8.861], [2.2, 1.826, 9.335], [10.081, 2.407, 7.319], [8.271, 1.821, 4.788], [3.05, 0.157, 2.935], [1.935, 2.95, 1.897], [5.594, 1.84, 3.142], [7.453, 7.863, 8.49]]}}, "run_times": ["melt and quench on the learned potential PET-MAD-S 1.6 (with VASP's single points, to correct its pressure), 6 runs (99 to 102 atoms): 4,293 to 11,618 s each on 4 vCPUs (AMD EPYC, Intel Xeon).", "r²SCAN+rVV10 relaxation in VASP, 6 runs (99 to 102 atoms): 1,736 to 3,797 s each on 16 vCPUs (AMD EPYC, Intel Xeon).", "r²SCAN response to a field in VASP, 4 runs (99 to 102 atoms): 1,039 to 3,180 s each on 16 vCPUs (AMD EPYC, Intel Xeon).", "r²SCAN+rVV10 force constants in VASP, 4 runs (99 to 102 atoms): 1,199 to 2,330 s each on 16 vCPUs (AMD EPYC, Intel Xeon).", "r²SCAN+rVV10 elastic constants in VASP, 6 runs (99 to 102 atoms): 2,092 to 5,696 s each on 16 vCPUs (AMD EPYC, Intel Xeon).", "HSE06 levels in VASP, 4 runs (99 to 102 atoms): 241 to 342 s each on 16 vCPUs (AMD EPYC, Intel Xeon).", "r²SCAN optical spectrum in VASP, 4 runs (99 to 102 atoms): 700 to 1,074 s each on 16 vCPUs (Intel Xeon).", "r²SCAN response to a field in VASP (again, by damped steps, as the Born charges had missed their sum rule) (101 atoms): 3,741 s on 16 vCPUs (AMD EPYC)."]}